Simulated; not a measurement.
{"formula": "BaZrTeO6", "space_group": "P-31c", "property": "lattice thermal conductivity", "of": {"temperature_K": 300}, "method": {"name": "the phonons' Boltzmann equation with three-phonon, four-phonon and isotope scattering, and wave-like tunnelling between branches, on forces from r²SCAN", "program": "The DFT code, phono3py 4.13 and FourPhonon 1.3, with our own scripts for the force constants", "known_error": "In our test of r²SCAN near 300 K on 44 crystals that are bonded in three dimensions, it lay typically 13% above single crystals' measured values and 50% above polycrystals', and one in ten was off by a factor of 2."}, "notes": ["The crystal is taken as perfectly ordered, and any mixing of its elements on one kind of site, as in a solid solution, would usually lower the conductivity, and greatly if their masses differ widely.", "The conductivity is a mean over directions, for the perfect lattice as it is at 0 K, whether or not that survives to this temperature.", "The force constants were fitted to the forces in 78 randomly displaced supercells, with Born charges found by perturbation theory with r²SCAN.", "The strongest bonds set the cubic forces' share, which says little of a loosely held atom.", "The carriers' medians are weighted by the heat that each mode carries, and that of the free path needn't be the product of the other two. These medians follow whichever modes still carry the heat, so more scattering can raise them.", "Branches are counted from the lowest at each wavevector.", "The phonons' mesh has 405 wavevectors, and a listed mode's share of the heat is that of all its equivalent wavevectors together. The modes nearest Γ also stand for the longer waves that the mesh misses, so their shares, and those of the lowest frequencies, depend on the mesh.", "Tunnelling between branches is in the conductivity, and is left out of the shares of the heat and of the medians.", "Wavevectors q are in the reciprocal axes of the conventional cell.", "The values leave out spin–orbit coupling.", "The remaining notes are on the crystal's structure and ground state.", "The gap in r²SCAN is typically 20 to 30% too narrow, by our tests."], "caution": "Some of these results are doubtful; see the notes after them.", "structure": {"cell": {"a": 5.452, "c": 11.33}, "sites": [["Ba", "2b", 0, 0, 0], ["Zr", "2c", "1/3", "2/3", 0.25], ["Te", "2d", "2/3", "1/3", 0.25], ["O", "12i", 0.0236, 0.3977, 0.6527]], "relaxed_in": "r²SCAN", "starting_structure": "a calculated one from the Alexandria database"}, "values": {"conductivity_W_per_m_K": 3.9, "conductivity_by_axis_W_per_m_K": {"a": 4.5, "b": 4.5, "c": 2.8}, "isotopically_pure_conductivity_W_per_m_K": 4.0, "conductivity_in_100_nm_grains_W_per_m_K": 3.1, "conductivity_by_axis_within_one_100_nm_grain_W_per_m_K": {"a": 3.7, "b": 3.7, "c": 2.0}, "frequency_below_which_heat_is_carried_in_100_nm_grains_cm-1": {"50%": 64, "90%": 253}, "percent_of_heat_by_the_lowest_three_branches_in_100_nm_grains": 45, "lattice_thermal_diffusivity_mm2_per_s": 2.0, "isochoric_heat_capacity_MJ_per_m3_K": 1.95, "heat_carriers": {"median_free_path_nm": 18, "median_speed_km_per_s": 2.4, "median_lifetime_ps": 8.1, "percent_of_heat_capacity_that_carries_half_the_heat": 2.7}, "frequency_below_which_heat_is_carried_cm-1": {"50%": 59, "90%": 224}, "percent_of_heat_by_frequency_cm-1": {"0 to 50": 38, "50 to 100": 39, "100 to 150": 8, "150 to 200": 4, "200 to 250": 3, "250 to 300": 4, "over 300": 4}, "percent_of_heat_by_branch": {"1": 15, "2": 17, "3": 20, "4": 9, "5": 7, "6": 5, "7 to 54": 27}, "modes_that_carry_the_most_heat": [{"branch": 3, "at": "q = (1/9, 0, 0)", "equivalent_wavevectors": 6, "frequency_cm-1": 47, "speed_km_per_s": 5.7, "lifetime_ps": 16, "percent_of_heat": 5.7}, {"branch": 3, "at": "q = (1/9, 0, 1/5)", "equivalent_wavevectors": 12, "frequency_cm-1": 52, "speed_km_per_s": 5.0, "lifetime_ps": 9.8, "percent_of_heat": 4.3}, {"branch": 3, "at": "q = (0, 0, 1/5)", "equivalent_wavevectors": 2, "frequency_cm-1": 25, "speed_km_per_s": 4.1, "lifetime_ps": 78, "percent_of_heat": 3.7}, {"branch": 1, "at": "q = (1/9, 0, 1/5)", "equivalent_wavevectors": 12, "frequency_cm-1": 25, "speed_km_per_s": 2.8, "lifetime_ps": 25, "percent_of_heat": 3.4}, {"branch": 2, "at": "q = (1/9, 0, 1/5)", "equivalent_wavevectors": 12, "frequency_cm-1": 27, "speed_km_per_s": 3.0, "lifetime_ps": 20, "percent_of_heat": 3.3}, {"branch": 5, "at": "q = (1/9, 0, 2/5)", "equivalent_wavevectors": 12, "frequency_cm-1": 62, "speed_km_per_s": 4.0, "lifetime_ps": 8.1, "percent_of_heat": 1.8}, {"branch": 2, "at": "q = (1/9, 0, 0)", "equivalent_wavevectors": 6, "frequency_cm-1": 25, "speed_km_per_s": 3.2, "lifetime_ps": 14, "percent_of_heat": 1.6}, {"branch": 2, "at": "q = (1/9, 0, 2/5)", "equivalent_wavevectors": 12, "frequency_cm-1": 39, "speed_km_per_s": 2.6, "lifetime_ps": 16, "percent_of_heat": 1.5}], "heat_capacity_weighted_anharmonic_linewidth_percent_of_frequency": 1.5, "cubic_forces_at_classical_thermal_displacements_percent_of_harmonic": 14, "four_phonon_percent_of_heat_carrying_phonons_scattering": 7, "tunnelling_percent_of_conductivity": 6}, "ground_state": {"method": "r²SCAN", "program": "dft", "energy_above_hull_meV_per_atom": 12, "magnetic_order": "none"}, "notes_on_the_results": {"notes": ["The conductivity would be 8% higher without four-phonon scattering, and unchanged in the relaxation-time approximation.", "Our own correction for the longest sound waves, which phono3py's mesh samples poorly, gives 9% of the conductivity.", "The grains' walls are taken to scatter every phonon. The conductivity in grains includes 0.23 W/(m K) of tunnelling, which was calculated again with the walls' scattering added to the modes' widths. The values by axis within one grain include tunnelling.", "Tunnelling isn't calculated again for the mean values without four-phonon scattering and with one isotope of each element, but is held at 0.23 W/(m K).", "By the fitted force constants, the lowest optical mode at Γ is 59 cm⁻¹, moving the atoms mostly perpendicular to c, with 41% of its kinetic energy on Te, 30% on O and 29% on Zr; and the lowest mode of the waves that double the cell, at M, is 20 cm⁻¹, moving the atoms mostly perpendicular to c, with 58% of its kinetic energy on Ba, 20% on Zr and 14% on O. Under 40 cm⁻¹ the fit can be off by tens of cm⁻¹, and can hide a weak instability. A mode can be low because its atoms are heavy, so these shares needn't show which atom is held most loosely.", "A separate calculation of its harmonic spectrum, by frozen waves, found no imaginary mode at its own wavevectors."]}, "run_times": {"this_property": ["Drawing of randomly displaced supercells: 2 s on 4 vCPUs (AMD EPYC).", "r²SCAN single point, 72 runs: from 8 s (90 atoms, 2 k-points) to 27 s (90 atoms, 2×2×2 k-mesh) on 16 vCPUs (AMD EPYC), summing to 14 min.", "r²SCAN single point, 10 runs (54 atoms): from 20 s (3 k-points) to 34 s (4 k-points) on 4 vCPUs, summing to 4.0 min.", "r²SCAN DFPT permittivity and Born charges with their ground state (18 atoms, 48 k-points, further k-points of its own for the field's response): 13 s on 16 vCPUs (AMD EPYC).", "phono3py and FourPhonon, phonon Boltzmann transport with three-phonon scattering and randomly sampled four-phonon processes, after a fit of force constants to given forces (18 atoms, 405 three-phonon q-points): 3.2 min on 16 vCPUs (Intel Xeon).", "Together these used 4.9 vCPU-hours."]}}